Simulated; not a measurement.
{"formula": "Zn2SiO4", "space_group": "I-42m", "property": "second-order optical susceptibility", "method": {"name": "r²SCAN perturbation theory to third order, for the electrons at low frequency with the ions held", "program": "The DFT code for the response for the crystal's structure, with our own scripts for the figures over directions", "known_error": "In our tests on 17 crystals with gaps over 1.5 eV in r²SCAN, a main entry was typically 15% from the one measured with infrared light and at worst 3 times it, in NaNO₂, and small entries were far rougher."}, "notes": ["The response has local fields but no excitons, and keeps r²SCAN's own gap, which is about 3.3 eV on its k-mesh, though a mesh can miss the band edges.", "d is half of χ⁽²⁾, in Voigt's notation with x, y and z along a, b and c. Symmetry, and Kleinman's at low frequency, gives the entries that aren't listed, and all change sign in the inverted crystal.", "A powder's d is Kurtz and Perry's root mean square over orientations, which ignores phase matching. The largest d is a size, without its sign.", "Miller's ratio is the powder's d over the cube of the mean linear susceptibility.", "r²SCAN can make the gap of an oxide of Zn far too narrow and the electrons' response too large, as in our tests it made ZnO's d₃₃ three times what Zu et al. (arXiv:2304.14532) measured.", "The remaining notes are on the crystal's structure and ground state.", "The gap in r²SCAN is typically 20 to 30% too narrow, by our tests."], "caution": "The crystal's structure or ground state is in some doubt; see the notes after the results.", "structure": {"cell": {"a": 4.727, "c": 7.692}, "sites": [["Zn", "4d", 0, 0.5, 0.25], ["Si", "2a", 0, 0, 0], ["O", "8i", 0.2, 0.2, 0.1215]], "relaxed_in": "r²SCAN", "starting_structure": "a calculated one from the Alexandria database"}, "values": {"powder_d_pm_per_V": 0.05, "largest_d_with_pump_and_harmonic_polarised_alike_pm_per_V": 0.07, "light_polarised_for_that_d": "at θ = 55° from z and φ = 45° from x", "d_pm_per_V": {"d14": -0.06}, "refractive_indices_for_light_polarised": {"across c": 1.746, "along c": 1.736}, "miller_ratio_pm_per_V": 0.006}, "measured": ["Measured on Zn2SiO4 (willemite, R-3): refractive index 1.7 (in the basal plane).", "Measured on Zn2SiO4 (willemite, R-3): refractive index 1.719 (single crystal, at 589 nm, along c, approximate).", "Measured on Zn2SiO4 (R-3): refractive index 1.691 (powder, at 589 nm, in the basal plane, grain immersion in white light).", "Measured on Zn2SiO4 (willemite): refractive index 1.691 (single crystal, at 589 nm, in the basal plane, natural crystal, 1.33% impurities).", "Measured on Zn2SiO4 (R-3): refractive index 1.719 (powder, at 589 nm, along c, grain immersion in white light)."], "ground_state": {"method": "r²SCAN", "program": "dft", "energy_above_hull_meV_per_atom": 30, "magnetic_order": "none"}, "notes_on_the_results": {"notes": ["The structure was relaxed with older ones.", "The remaining notes are on the crystal's structure and ground state.", "The crystal lies 30 meV per atom above another structure of this formula, a measured one (COD 9007627) in space group R-3."]}, "run_times": {"this_property": ["r²SCAN DFPT Raman tensors and χ⁽²⁾ with their ground state (7 atoms, 4×4×4 k-mesh, further k-points of its own for the field's response): 53 s on 16 vCPUs (Intel Xeon)."]}}